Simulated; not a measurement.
{"formula": "Sn4Bi2P", "space_group": "R-3m", "property": "optical response and colour of a metal", "method": {"name": "r²SCAN+rVV10", "program": "dft", "known_error": "In our tests on 21 metals, its reflectance near 633 nm missed the measured one by 4 percentage points in the median, but by 19 to 28 in copper, TiN and AuAl₂, and in an earlier test by 38 in VN."}, "notes": ["The spectrum is that of independent particles, without local fields or spin–orbit coupling. The free electrons' damping isn't calculated, but taken as 0.1 eV. The transitions between bands are smeared by 0.1 eV, and their lifetimes, which would smooth peaks and dips, are left out.", "A reflectance is a flat surface's at normal incidence, and the colour is that of its mirror reflection in daylight. They and ε are means over polarisations. The film is free-standing and has that mean ε, and the sunlight is AM1.5G. The sphere is far smaller than the wavelength, and a value for a range is a mean over photon energy.", "The lowest plasmon is taken as the first energy at which ε₁ rises through zero with an ε₂ under 2, or under 5 if that zero is sharp. The strongest peak of energy loss can lie far higher. Over 8 eV ε₁ often grazes zero, so the plasmon can be many eV wide, and another zero could have counted. Its energy hasn't been tested against measurement."], "values": {"unscreened_plasma_energy_of_free_electrons_eV": 5.11, "least_unscreened_plasma_energy_over_polarisations_eV": 3.86, "polarisation_of_plasmon_and_onset": "across c", "lowest_plasmon_eV": 14.46, "interband_onset_eV": null, "reflectance_percent": {"450 nm": 84, "550 nm": 85, "633 nm": 85, "650 nm": 85}, "permittivity_at_633_nm": {"ε1": -39, "ε2": 28}, "interband_ε2": {"0.5 eV": 104, "0.75 eV": 116, "1 eV": 128, "1.25 eV": 94, "1.5 eV": 55, "2 eV": 25, "3 eV": 6.8, "5 eV": 3.1}, "plasmonic_quality_−ε1/ε2_at_633_nm": 1.4, "colour_CIELAB": {"L*": 94, "a*": 0, "b*": 1, "C*": 1}, "sunlight_absorbed_by_an_opaque_piece_percent": 17, "daylight_through_a_10_nm_film_percent": 13, "width_of_hyperbolic_range_eV": 0.0, "absorption_of_a_small_sphere_in_water_um2_per_um3": {"400 to 700 nm": 5.9, "700 to 1350 nm": 1.4}, "mean_interband_ε2_from_800_to_2500_nm": 102}, "structure": {"cell": {"a": 4.273, "c": 37.479}, "sites": [["Sn", "6c", 0, 0, 0.14], ["Sn", "6c", 0, 0, 0.2957], ["Bi", "6c", 0, 0, 0.4278], ["P", "3a", 0, 0, 0]], "relaxed_in": "r²SCAN+rVV10", "starting_structure": "a calculated one from the Open Quantum Materials Database"}, "ground_state": {"method": "r²SCAN+rVV10", "program": "dft", "energy_above_hull_meV_per_atom": 89, "magnetic_order": "none"}, "notes_on_the_results": {"notes": ["The free electrons' plasma energy is 5.11 eV (5.6 across c and 3.9 along c). The plasmon is given for light polarised across c, where the crystal conducts best. With the transitions between bands, the lowest plasmon lies at 14.46 eV, where that polarisation's ε₁ rises through zero and ε₂, with the free electrons' part, is 0.28.", "Up to 8 eV, the mean ε₂ of the transitions between bands has local peaks of 135 at 0.9 eV and 4.8 at 6.1 eV. For light polarised across c, the ε₂ of the transitions between bands is already over 1 at 0.3 eV, the lowest energy that is looked at, so no onset is given. A clear window, in which it stays under 1 just above the plasmon, is looked for only where the plasmon lies under 5 eV.", "At 633 nm, depending on the polarisation, it reflects 86% across c and 82% along c, a contrast of 4 points.", "Between 0.5 and 5 eV, a small sphere of it in water absorbs with its most prominent peak at 4.80 eV, where its cross-section for each volume is 179 μm² per μm³ and ε is −4.0 + 2.6i for the polarisation that absorbs most. The sphere's plasmon needs ε₁ near −3.5 and a small ε₂.", "From 0.33 eV to 1.16 eV, ε₁ is negative for one polarisation and positive for another. But to count as hyperbolic it has to be larger in size than ε₂ in both, and no such range is 0.05 eV wide. Within that stretch it comes nearest at 0.47 eV, where ε is −63 + 152i across c and 34 + 85i along c."]}, "run_times": {"this_property": ["r²SCAN+rVV10 single point with independent-particle optics (7 atoms, 392 k-points, 101 bands, k·p interpolation between the k-points): 1.9 min on 4 vCPUs (Intel Xeon)."]}}